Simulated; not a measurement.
{"reaction": "SiCl3(NHMe) → SiHCl3 + HN=CH2", "what": "β-Hydride elimination from NHMe in trichloro(methylamino)silane, in the gas", "ligands": {"NHMe": "methylamido"}, "about": "Each species is calculated as one uncharged molecule in vacuum, in its lowest form found, whatever its form in a real solid, liquid or vapour. Molecules are chosen to fill series, and some have never been made.", "series": ["β-Hydride elimination from NHMe in MCl3(NHMe), in the gas", "β-Hydride elimination from X in SiCl3X, in the gas", "β-Hydride elimination from NHMe in Si(NHMe)Z3, in the gas"], "method": {"program": "Our DFT code, in Gaussian basis sets, with all electrons and scalar relativity (X2C).", "structures": "Shapes, conformers and spins were searched with the learned potential OrbMol-v2. The lowest few of each spin were then relaxed in PBE0-D3(BJ), which also gave the harmonic vibrations. That used x2c-TZVPPall on C and H, and the energies' basis on other atoms.", "energies": "Single points on those structures, each with a search for lower electronic states, in x2c-TZVPPall (quadruple zeta from K on) with added diffuse functions, and with no counterpoise correction. Open shells are unrestricted, and so is a singlet where that lowers it. Each species has the spin that is lowest in ωB97M-V, which is the main method. ωB97M(2) is a double hybrid.", "CCSD(T)": "On restricted Hartree–Fock orbitals, in x2c-TZVPPall, plus MP2's change on going to x2c-QZVPPall with added diffuse functions. Hf to Hg instead have cc-pwCVTZ-PP and cc-pwCVQZ-PP, with core potentials. The valence is correlated, with any shells just under it, and the rest is frozen. It isn't extrapolated to a complete basis.", "ωB97M-V in PySCF": "A repeat in a second code, PySCF, on the same structures, in def2-TZVPPD, which has core potentials beyond Kr and otherwise no relativity.", "thermal_terms": "An ideal gas at 1 bar, of rigid rotors with PBE0-D3(BJ)'s unscaled harmonic vibrations. The entropy of modes under about 100 cm⁻¹ is damped by Grimme's formula. Only one conformer counts, so entropies and free energies of floppy molecules are rough. All the methods share these terms, and the spin–orbit shift.", "charges_and_bond_orders": "Intrinsic charges and spin populations come from our DFT code's own form of intrinsic atomic orbitals, and bond orders are Wiberg–Mayer indices in similar orbitals.", "spin_orbit_coupling": "Only degenerate radicals' first-order lowering is counted, from their PBE0 orbitals, or for a free atom from our DFT code's built-in PBE atom."}, "check_against_measurements": "This kind of step is unchecked, as the check had no such case. On 16 measured enthalpies of reductive elimination (of H2, CH4, SiH4 or a halogen, mostly from groups 13 and 14), ωB97M-V is off by a mean of 11 kJ/mol (3.7%), and passes the marks that were set beforehand.", "check_of_the_search": "Of 139 random reactions that were searched again, with 2.5 times the effort and other random starts, 0 of 263 species and 2 of 32 saddles came out over 4 kJ/mol lower. The largest fall in a barrier was 41 kJ/mol (13%). The reaction enthalpies moved by a mean of 0.1 kJ/mol (0.04%). That leaves out 1 whose repeat hadn't ended.", "products_less_reactants": {"enthalpy_at_298_K_kJ_per_mol": {"ωB97M-V": 183.9, "PBE0-D3(BJ)": 193.4, "r²SCAN-D4": 187.9, "ωB97M(2)": 182.9, "CCSD(T)": 177.1, "ωB97M-V in PySCF": 185.1}, "agreement": "The 6 values agree on its sign. They span 16 kJ/mol, or 9% of ωB97M-V's.", "its_parts_kJ_per_mol": {"ωB97M-V electronic energy": 199.4, "spin–orbit shift": 0.0, "PBE0-D3(BJ) zero-point energy": -16.6, "heating to 298 K": 1.0}, "PBE0-D3(BJ)_entropy_at_298_K_J_per_mol_K": 152, "ωB97M-V_Gibbs_energy_at_1_bar_kJ_per_mol": {"298 K": 138, "500 K": 106, "700 K": 75}, "D3(BJ)_dispersion's_part_of_PBE0's_value_kJ_per_mol": 10.8}, "barrier": {"path": "One step, in the reactant's spin, in which a hydrogen moves from the ligand's β carbon to the centre, through a four-membered ring. No other mechanism was searched, and one may be faster.", "search": "It's the lowest found in 16 tries with the learned potential OrbMol-v2, refined in PBE0-D3(BJ). It was followed downhill to both sides in PBE0-D3(BJ) too.", "check_against_measurements": "This reaction counts as unchecked, as the check had too few cases like it. A check on 9 measured activation energies (of β-hydride elimination from alkyls of B, Al and Ga, and of the decay of SiH4, Si2H6 and GeH4) missed its marks, as only 5 gave a saddle in PBE0. With ωB97M-V added for such saddles, 9 of the same cases give one, and ωB97M-V is off by a mean of 10 kJ/mol (6.3%), and most on Si2H6, whose saddle lies under its products. Its changes between like molecules are 83% off, and too few are clear for a verdict.", "from_the_separate_reactants_to_the_saddle_without_tunnelling": {"enthalpy_at_298_K_kJ_per_mol": {"ωB97M-V": 334.4, "PBE0-D3(BJ)": 325.6, "r²SCAN-D4": 318.3, "ωB97M(2)": 339.6, "CCSD(T)": 339.0, "ωB97M-V in PySCF": 334.3}, "agreement": "The 6 values agree on its sign. They span 21 kJ/mol, or 6% of ωB97M-V's.", "its_parts_kJ_per_mol": {"ωB97M-V electronic energy": 348.6, "spin–orbit shift": 0.0, "PBE0-D3(BJ) zero-point energy": -12.0, "heating to 298 K": -2.2}, "PBE0-D3(BJ)_entropy_at_298_K_J_per_mol_K": -11, "ωB97M-V_Gibbs_energy_at_1_bar_kJ_per_mol": {"298 K": 338, "500 K": 339, "700 K": 341}, "D3(BJ)_dispersion's_part_of_PBE0's_value_kJ_per_mol": -1.8}, "saddle_in_PBE0-D3(BJ)": {"imaginary_wavenumber_cm⁻¹": 753, "breaking": [{"bond": "C–H", "length_Å": 1.888, "order": 0.21}, {"bond": "Si–N", "length_Å": 1.825, "order": 0.59}], "forming": [{"bond": "Si–H", "length_Å": 1.62, "order": 0.54}], "moving_hydrogen's_intrinsic_charge_e": -0.2, "centre's_intrinsic_charge_e": 1.11, "atoms_Å": "Si 0.000 0.000 0.000; Cl -2.036 -0.391 0.131; Cl -0.175 2.097 0.229; Cl 1.464 -0.263 1.450; C 0.874 -1.146 -1.973; N 0.518 0.095 -1.748; H 1.676 -1.588 -1.397; H 0.577 -1.668 -2.883; H 0.125 -1.587 -0.297; H -0.035 0.589 -2.432"}}, "rates": {"method": "Transition-state theory for this one path, with no tunnelling or recrossing. It's capped where the step or its reverse would outrun the collisions of hard spheres 5 Å across. It's the forward rate alone, in the high-pressure limit, so a small molecule at a reactor's pressure can be far slower, and a surface far faster. The rates aren't checked against measurements, and an error of 10 kJ/mol changes one 8-fold at 300 °C. The methods share their entropies, whose error can be tenfold too, and isn't in the spread.", "200 °C": {"log10_of_the_rate_per_s": {"ωB97M-V": -24.4, "PBE0-D3(BJ)": -23.5, "r²SCAN-D4": -22.7, "ωB97M(2)": -25.0, "CCSD(T)": -25.0}, "spread_across_methods_in_powers_of_ten": 2.4, "in_ωB97M-V": {"set_by": "the saddle", "ΔH_kJ_per_mol": 333, "log10_of_the_prefactor_of_exp(−ΔH/RT)_per_s": 12.4}}, "300 °C": {"log10_of_the_rate_per_s": {"ωB97M-V": -17.9, "PBE0-D3(BJ)": -17.1, "r²SCAN-D4": -16.5, "ωB97M(2)": -18.4, "CCSD(T)": -18.3}, "spread_across_methods_in_powers_of_ten": 1.9, "in_ωB97M-V": {"set_by": "the saddle", "ΔH_kJ_per_mol": 333, "log10_of_the_prefactor_of_exp(−ΔH/RT)_per_s": 12.4}}, "400 °C": {"log10_of_the_rate_per_s": {"ωB97M-V": -13.3, "PBE0-D3(BJ)": -12.6, "r²SCAN-D4": -12.1, "ωB97M(2)": -13.7, "CCSD(T)": -13.7}, "spread_across_methods_in_powers_of_ten": 1.7, "in_ωB97M-V": {"set_by": "the saddle", "ΔH_kJ_per_mol": 333, "log10_of_the_prefactor_of_exp(−ΔH/RT)_per_s": 12.5}}}, "species": [{"species": "SiCl3(NHMe)", "name": "trichloro(methylamino)silane", "formula": "CH4Cl3NSi", "spin": "singlet", "starts_relaxed": {"by the learned potential": 16, "by DFT, until clearly higher": 1}, "in_PBE0-D3(BJ)": {"bonds_to_the_centre": [{"ligand": "Cl", "count": 2, "distances_Å": {"Si–Cl": 2.045}, "bond_order": 0.86, "relaxed_force_constant_N_per_m": 275, "ligand's_intrinsic_charge_e": -0.32}, {"ligand": "Cl", "count": 1, "distances_Å": {"Si–Cl": 2.032}, "bond_order": 0.9, "relaxed_force_constant_N_per_m": 296, "ligand's_intrinsic_charge_e": -0.3}, {"ligand": "NHMe", "count": 1, "distances_Å": {"Si–N": 1.68}, "bond_order": 0.9, "relaxed_force_constant_N_per_m": 470, "ligand's_intrinsic_charge_e": -0.31}], "angles_degrees": {"Cl–Si–Cl": [106, 108, 111], "Cl–Si–N": [108, 110, 114]}, "centre's_charge_e": {"intrinsic": 1.25, "Bader": 3.02}, "dipole_moment_D": 2.57, "highest_filled_level_eV": -7.68, "orbital_gap_eV": 7.25, "zero_point_energy_kJ_per_mol": 158.7, "entropy_at_298_K_J_per_mol_K": 389, "strongest_harmonic_infrared_bands_[cm⁻¹,km/mol]": [[588, 208], [620, 181], [837, 97], [1158, 111], [1407, 64]], "atoms_Å": "Si 0.000 0.000 0.000; Cl -1.607 -0.915 0.872; Cl -0.312 2.008 0.032; Cl 1.610 -0.493 1.145; C 0.559 -1.797 -2.038; N 0.262 -0.448 -1.597; H 1.093 -2.330 -1.250; H 1.210 -1.777 -2.913; H -0.340 -2.370 -2.282; H -0.080 0.172 -2.313"}}, {"species": "SiHCl3", "name": "trichlorosilane (TCS)", "formula": "HCl3Si", "spin": "singlet", "starts_relaxed": {"by the learned potential": 16, "by DFT, until clearly higher": 3}, "in_PBE0-D3(BJ)": {"bonds_to_the_centre": [{"ligand": "H", "count": 1, "distances_Å": {"Si–H": 1.468}, "bond_order": 0.87, "relaxed_force_constant_N_per_m": 304, "ligand's_intrinsic_charge_e": -0.12}, {"ligand": "Cl", "count": 3, "distances_Å": {"Si–Cl": 2.03}, "bond_order": 0.91, "relaxed_force_constant_N_per_m": 300, "ligand's_intrinsic_charge_e": -0.3}], "angles_degrees": {"Cl–Si–Cl": [109, 110], "Cl–Si–H": [109]}, "centre's_charge_e": {"intrinsic": 1.02, "Bader": 2.89}, "dipole_moment_D": 0.8, "highest_filled_level_eV": -9.41, "orbital_gap_eV": 8.99, "zero_point_energy_kJ_per_mol": 37.0, "entropy_at_298_K_J_per_mol_K": 315, "strongest_harmonic_infrared_bands_[cm⁻¹,km/mol]": [[248, 6], [493, 23], [600, 275], [796, 242], [2303, 48]], "atoms_Å": "Si 0.000 0.000 0.000; H 1.067 -0.808 -0.602; Cl 0.618 1.927 0.159; Cl -0.438 -0.725 1.845; Cl -1.654 -0.085 -1.173"}}, {"species": "HN=CH2", "name": "methanimine", "formula": "CH3N", "smiles": "C=N", "spin": "singlet"}], "run_times": ["search over shapes, conformers and spins, with the learned potential OrbMol-v2, 3 runs (5 to 10 atoms): 16 to 46 s each on 4 vCPUs (AMD EPYC).", "PBE0-D3(BJ) relaxations and vibrations, in our DFT code, 3 runs (5 to 10 atoms): 31 to 140 s each on 4 vCPUs (AMD EPYC).", "single points in four functionals, with PBE0's charges and bond orders, in our DFT code, 4 runs (5 to 10 atoms): 18 to 90 s each on 4 vCPUs (AMD EPYC).", "CCSD(T) in a triple-zeta basis, and MP2 in a quadruple-zeta one, in our DFT code, 2 runs (10 atoms): 48 s each on 16 vCPUs (AMD EPYC).", "CCSD(T) in a triple-zeta basis, and MP2 in a quadruple-zeta one, in our DFT code (5 atoms): 10 s on 8 vCPUs (AMD EPYC).", "CCSD(T) in a triple-zeta basis, and MP2 in a quadruple-zeta one, in our DFT code (5 atoms): 10 s on 4 vCPUs (AMD EPYC).", "search for the saddle point, with the learned potential OrbMol-v2 (10 atoms): 122 s on 4 vCPUs (AMD EPYC).", "PBE0-D3(BJ) saddle search and vibrations, in our DFT code (10 atoms): 401 s on 4 vCPUs (AMD EPYC)."]}